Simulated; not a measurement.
{"fragment": "NH", "formula": "HN", "face": "Al₃Ti(110)", "about": "Part of a network of reactions for the thermal atomic layer deposition of Al3Ti on itself. The slab was cut from the crystal at rev-vdW-DF2's lattice (a = 3.833, c = 8.610 Å), and is 8.1 Å thick, with its lowest 57% of atoms held and Al outermost. In rev-vdW-DF2 it had the lowest surface energy of 23 endings of 9 low-index faces that aren't polar, each in its smallest cell, at chemical potentials midway between those of the film's equilibria with its two neighbouring solids. In rev-vdW-DF2's tests of this slab with Cl, CO and an adatom, a finer k-mesh than the energies' moved an energy of adsorption by up to 0.03 eV (1.9%), a wider cell (where the site was the same) by 0.007 eV (0.5%), and more held layers by 0.07 eV (4.5%), where the percentages are of those energies' mean size.", "method": "Plane-wave PAW DFT. rev-vdW-DF2 made the structures and vibrations, from starts that learned potentials proposed, and r²SCAN+rVV10, optB88-vdW and RPBE are single points on those structures. optB88-vdW is close kin to rev-vdW-DF2, so their agreement shows little, and RPBE has no dispersion, so it binds large fragments too weakly. A star marks what is adsorbed. Each fragment is alone in its cell on a clean face, where a film that grows is crowded and rough. Energies are electronic, with no zero-point energy unless they say so. The slab is Al66Ti18, with its lowest 48 atoms held, in a cell of 1.40 nm² by 22.5 Å, with a dipole correction. Its k-mesh is 2×2 shifted for structures and 3×3 shifted for energies, which are extrapolated from a Gaussian smearing of 0.2 eV. Each energy had a search for lower electronic states. rev-vdW-DF2's also tested for a magnet, and the other methods have spin only where it found one. Free molecules and solids were relaxed in rev-vdW-DF2 too, in cells and meshes of their own, and each method has one cutoff for them and the slab. Atoms count as bonded within 1.22 times the sum of their covalent radii plus 0.1 Å, and hollows of different stacking aren't told apart. Wavenumbers are with the slab held still, so by the reduced mass the stretch of a bond to one of its atoms is too low, by up to about half where that atom is much the lighter.", "search": "The learned potential PET-MAD relaxed 32 starts, which were made by docking it at random sites. It then tried 16 changes to the lowest. Another learned potential relaxed 48 more starts. DFT relaxed 2 of the proposed structures.", "known_errors": ["Against 9 binding energies of H, O and small molecules on Ru, Rh and Ir, derived from measurements, the mean absolute error was 0.33 eV (29% of the mean size) in rev-vdW-DF2, 0.49 (43%) in r²SCAN+rVV10, 0.33 (29%) in optB88-vdW and 0.29 (25%) in RPBE. In rev-vdW-DF2, all of them were too strong. RPBE's error is mostly that of NH₃ and two alkanes, which it binds too weakly or not at all. In rev-vdW-DF2, 7 differences between them of over 0.2 eV (0.61 on average) were 25% off, and 100% had the right sign. So rev-vdW-DF2 missed our pass mark (0.2 eV and 25%, with differences under 50% off and 85% right in sign). Trends between faces are barely tested. No measured case had a halogen, a precursor or a large ligand, or was on Mo or a compound.", "A random 75 early fragments were searched again, about three times as hard and from another seed. In rev-vdW-DF2 that found a state over 0.1 eV lower (3% of a mean formation energy) in 6 of them, by at most 0.8 eV. The larger ones among them had had about 50 to 65 starts on PET-MAD, where later ones have 112."], "formation_energy_eV": {"reaction": "NH3(g) → NH* + H2(g)", "rev-vdW-DF2": -1.08, "r²SCAN+rVV10": -1.08, "optB88-vdW": -1.2, "RPBE": -0.58, "range": "0.62 eV, 63% of their mean size (0.12 eV without RPBE)", "signs": "agree"}, "in_rev-vdW-DF2": {"bonded": "N to 2 Al and 1 Ti", "bonds_to_the_slab_Å": {"N1–Al(s)": [1.86, 1.86], "N1–Ti(s)": [2.25]}, "own_bonds_Å": {"N1–H2": 1.02}, "bader_charge_e": -1.55, "bader_charges_e": {"N1": -1.92, "H2": 0.37}, "work_function_eV": {"clean": 4.3, "with_it": 4.13}, "d_band_centre_of_the_bonded_atoms_when_clean_eV": 1.23, "largest_move_of_a_slab_atom_Å": 0.2, "wavenumbers_cm-1": "254 496 554 601 811 3423", "poses_and_their_eV_above_it_on_the_structures_mesh": [["N to 2 Al and 1 Ti", 0.0], ["N to 3 Al", 0.75]], "structure_Å": "N1 0.00 0.00 0.68; H2 0.00 -0.55 1.54; Ti(s) 0.00 -1.30 -1.16; Al(s) 1.50 0.91 0.07; Al(s) -1.50 0.91 0.06"}, "run_times": ["a search for a fragment's poses with the learned potential PET-MAD (86 atoms): 112 s on 16 vCPUs (AMD EPYC).", "relaxations with a learned potential, and not DFT (86 atoms): 5 s on one shared H100.", "rev-vdW-DF2 relaxation of a slab, 3 runs (84 to 86 atoms): 22 to 38 s each on 16 vCPUs (AMD EPYC).", "rev-vdW-DF2 single point on a slab, with a search for lower electronic states, 3 runs (84 to 86 atoms): 23 to 632 s each on 16 vCPUs (AMD EPYC, Intel Xeon).", "r²SCAN+rVV10 single point on a slab, with a search for lower electronic states, 2 runs (84 to 86 atoms): 110 to 253 s each on 16 vCPUs (AMD EPYC, Intel Xeon).", "optB88-vdW single point on a slab, with a search for lower electronic states, 2 runs (84 to 86 atoms): 43 to 49 s each on 16 vCPUs (AMD EPYC, Intel Xeon).", "RPBE single point on a slab, with a search for lower electronic states, 2 runs (84 to 86 atoms): 31 to 79 s each on 16 vCPUs (AMD EPYC, Intel Xeon).", "rev-vdW-DF2 force constants of an adsorbate by finite differences in the DFT code (86 atoms): 105 s on 16 vCPUs (AMD EPYC)."]}